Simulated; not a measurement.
{"formula": "Zr6ZnTe2", "space_group": "P-62m", "property": "relaxed structure and formation energy", "method": {"name": "r²SCAN", "program": "dft", "known_error": "On compounds other than oxides and halides in our tests, it missed measured formation enthalpies by 0.06 eV per atom and volumes by 1.6% on average. Its competing phases and elements may have used any of our builds. Put on one zero, their energies agreed within 0.13 meV per atom in nine of ten, but about one magnetic run in fifty ended in another state."}, "notes": ["A learned potential took the relaxation's first steps, and DFT finished it. No distortion of lower symmetry was looked for, except any that an order of spins or orbitals brings, so the crystal may be unstable against one.", "The values with spin–orbit coupling rest on a further run, with no atom moved. All the others leave it out.", "The hull is built from a list of measured and predicted phases of these elements, in the same method. Most of those were relaxed by a learned potential and then loosely by DFT, which in a few left the potential's cell as it was.", "In our tests the cohesive energies of 22 transition metals missed by 0.4 eV per atom on average, and a compound carries its elements' errors in proportion.", "The states at the Fermi level are averaged over about 0.1 eV.", "A label such as Zr1 counts that element's sites, in the structure's order.", "Our list of phases has no other structure of this formula, so none was compared."], "structure": {"cell": {"a": 7.613, "c": 3.915}, "sites": [["Zr", "3f", 0.4078, 0, 0], ["Zr", "3g", 0.7577, 0, 0.5], ["Zn", "1a", 0, 0, 0], ["Te", "2d", "1/3", "2/3", 0.5]], "relaxed_in": "r²SCAN", "before_relaxation": {"source": "a calculated one from the Alexandria database", "space_group": "P-62m", "cell": {"a": 7.649, "c": 3.907}, "sites": [["Zr", "3f", 0.4076, 0, 0], ["Zr", "3g", 0.7564, 0, 0.5], ["Zn", "1a", 0, 0, 0], ["Te", "2d", "1/3", "2/3", 0.5]]}}, "values": {"formation_energy_eV_per_atom": -0.615, "energy_above_hull_meV_per_atom": 0, "cohesive_energy_eV_per_atom": 5.08, "band_gap_eV": 0.0, "states_at_fermi_level_per_eV_per_atom": 0.41, "unenhanced_sommerfeld_coefficient_mJ_per_K2_per_mol_of_atoms": 0.96, "density_g_per_cm3": 7.34, "volume_Å3_per_atom": 21.83, "magnetic_order": "none", "formation_energy_with_spin_orbit_eV_per_atom": -0.611, "band_gap_with_spin_orbit_eV": 0.0, "states_at_fermi_level_with_spin_orbit_per_eV_per_atom": 0.41, "dimensions_of_bonding": 3, "is_polar": false, "nearest_neighbours_Å": {"Zr–Zn": 2.69, "Zr–Te": 2.95}, "neighbours": {"Zr1": "4 Te at 3.03 Å, 1 Zn at 3.10 Å and 6 Zr (2 at 3.31 and 4 at 3.34 Å)", "Zr2": "2 Zn at 2.69 Å, 2 Te at 2.95 Å and 8 Zr (2 at 3.19, 2 at 3.31 and 4 at 3.34 Å)", "Zn": "9 Zr (6 at 2.69 and 3 at 3.10 Å)", "Te": "9 Zr (3 at 2.95 and 6 at 3.03 Å)"}, "shortest_distances_of_other_pairs_Å": {"Zn–Zn": 3.91}, "lowest_mixture_of_other_formulas": [{"formula": "Zr3Te", "space_group": "I-4", "share_of_atoms": 0.635, "formation_energy_eV_per_atom": -0.577, "structure_is_from": "the Materials Project"}, {"formula": "ZrZn", "space_group": "Pm-3m", "share_of_atoms": 0.222, "formation_energy_eV_per_atom": -0.322, "structure_is_from": "the Materials Project"}, {"formula": "Zr5Te4", "space_group": "I4/m", "share_of_atoms": 0.143, "formation_energy_eV_per_atom": -0.961, "structure_is_from": "the Materials Project"}], "energy_above_that_mixture_meV_per_atom": -40}, "notes_on_the_results": {"notes": ["Through its 4 Te, Zr1 shares edges with 8 Zr, and corners with 16 Zr (Zr–Te–Zr 68 to 140°). Through its 2 Te, Zr2 shares edges with 2 Zr, and corners with 12 Zr (Zr–Te–Zr 68 to 140°). That count leaves out Zn.", "The formation energy is relative to ω-Zr (lower in r²SCAN than its usual form), hcp Zn and trigonal Te.", "The relaxed crystal is itself among the listed phases, one from Alexandria.", "No lower state came from starting with parallel spins."]}, "run_times": {"relaxation_and_ground_state": ["The learned potential PET-MAD, first guess at the structure, which DFT may not use (9 atoms): 12 s on 4 vCPUs (Intel Xeon).", "r²SCAN single point, 5 runs (9 atoms): from 8 s (225 k-points, light settings) to 44 s (637 k-points) on 4 vCPUs (Intel Xeon), summing to 2.3 min.", "r²SCAN relaxation (9 atoms, 250 k-points, 6 steps): 27 s on 4 vCPUs (Intel Xeon 6975P-C).", "r²SCAN single point with band energies (9 atoms, 250 k-points, bands at 128 k-points): 27 s on 4 vCPUs (AMD EPYC 9R45).", "r²SCAN single point with density of states (9 atoms, 128 k-points, 1,024-point k-mesh for the density of states): 17 s on 4 vCPUs (AMD EPYC 9R45).", "r²SCAN+SOC single point with density of states (9 atoms, 128 k-points, 1,024-point k-mesh for the density of states): 21 s on 16 vCPUs (AMD EPYC).", "Together these used 20 vCPU-minutes."]}}